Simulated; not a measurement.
{"formula": "ZrTa2NbB4", "space_group": "Pmm2", "property": "electric field gradients and quadrupole couplings", "method": {"name": "r²SCAN", "program": "dft", "known_error": "In our tests on 74 crystals, 83 quadrupole couplings of various elements lay typically 10% from the measured ones, and within 25% four times in five, though small ones can be far off."}, "notes": ["The gradients are for atoms at rest. Vzz is the tensor's principal value of largest size. A coupling is the size of eQVzz/h, for the isotope's tabulated quadrupole moment Q (Stone, IAEA, INDC(NDS)-0833, 2021). A site's number counts its element's sites in the structure's order.", "Spin–orbit coupling is left out, which can move the gradients at and beside Ta. In our tests it moved some heavy elements' by next to nothing, and Bi's in Bi₂Se₃ by over half."], "caution": "Some of these results are doubtful; see the notes after them.", "structure": {"cell": {"a": 3.174, "b": 3.329, "c": 8.94}, "sites": [["Zr", "1a", 0, 0, 0], ["Ta", "1c", 0.5, 0, 0.2963], ["Ta", "1d", 0.5, 0.5, 0.7829], ["Nb", "1b", 0, 0.5, 0.5011], ["B", "1a", 0, 0, 0.7008], ["B", "1b", 0, 0.5, 0.2126], ["B", "1c", 0.5, 0, 0.586], ["B", "1d", 0.5, 0.5, 0.104]], "relaxed_in": "r²SCAN", "starting_structure": "a calculated one, made by putting other elements into a structure from the Materials Project or the Crystallography Open Database and relaxing it with the learned potential PET-OMat"}, "values": {"sites": {"Zr": {"Vzz_1e21_V_per_m2": -2.3, "asymmetry": 0.45, "isotope": "91Zr", "quadrupole_coupling_size_MHz": 9.77, "highest_NQR_line_MHz": 2.83}, "Ta1": {"Vzz_1e21_V_per_m2": 8.61, "asymmetry": 0.18, "isotope": "181Ta", "quadrupole_coupling_size_MHz": 660, "highest_NQR_line_MHz": 141}, "Ta2": {"Vzz_1e21_V_per_m2": -10.8, "asymmetry": 0.34, "isotope": "181Ta", "quadrupole_coupling_size_MHz": 827, "highest_NQR_line_MHz": 175}, "Nb": {"Vzz_1e21_V_per_m2": 3.88, "asymmetry": 0.17, "isotope": "93Nb", "quadrupole_coupling_size_MHz": 30.0, "highest_NQR_line_MHz": 4.99}, "B1": {"Vzz_1e21_V_per_m2": -0.29, "asymmetry": 0.95, "Vzz_axis": "along b", "isotope": "11B", "quadrupole_coupling_size_MHz": 0.284, "highest_NQR_line_MHz": 0.162}, "B2": {"Vzz_1e21_V_per_m2": 0.22, "asymmetry": 0.84, "Vzz_axis": "along a", "isotope": "11B", "quadrupole_coupling_size_MHz": 0.22, "highest_NQR_line_MHz": 0.122}, "B3": {"Vzz_1e21_V_per_m2": -0.28, "asymmetry": 0.96, "Vzz_axis": "along b", "isotope": "11B", "quadrupole_coupling_size_MHz": 0.279, "highest_NQR_line_MHz": 0.16}, "B4": {"Vzz_1e21_V_per_m2": -0.49, "asymmetry": 0.17, "Vzz_axis": "along b", "isotope": "11B", "quadrupole_coupling_size_MHz": 0.478, "highest_NQR_line_MHz": 0.24}}}, "ground_state": {"method": "r²SCAN", "program": "dft", "energy_above_hull_meV_per_atom": 26, "magnetic_order": "none"}, "notes_on_the_results": {"notes": ["By Löwdin's projections, B1's p orbital along the axis of Vzz holds 0.94 electrons, and the two across it 0.86 each on average; B3's p orbital along the axis of Vzz holds 0.92 electrons, and the two across it 0.85 each on average; B4's p orbital along the axis of Vzz holds 0.95 electrons, and the two across it 0.86 each on average. These counts move charge from anions to cations, so they compare only between sites with like neighbours, and to about 0.03 electron. In our tests an imbalance of under 0.2 electron followed the gradient poorly.", "At Zr, Ta1, Ta2 and Nb, a coarser mesh of k-points may change the gradient by up to a quarter, or by 0.04 × 10²¹ V/m² where it is small.", "Where the asymmetry is near 1, Vzz's sign and axis say little."]}, "run_times": {"this_property": ["r²SCAN single point with electric field gradients, 2 runs (8 atoms): 11 s (1,820 k-points) and 20 s (4,104 k-points) on 16 vCPUs (AMD EPYC).", "r²SCAN single point (8 atoms, 880 k-points): 23 s on 4 vCPUs (AMD EPYC).", "Together these used 9.8 vCPU-minutes."]}}